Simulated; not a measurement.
{"material": "amorphous SiO₂/largely crystalline HfO₂ with an oxide layer of 75% Rb and 25% Ti", "family": "dipole layers between amorphous silica and largely crystalline hafnia", "design": {"dopant": "Ti", "codopant": "Rb", "share": 75}, "added_cations_1e14_per_cm2": {"Rb": 5.44, "Ti": 1.81}, "method": "Learned potentials made this structure. NEP89 quenched the two films, and PET-MAD relaxed them, and then, with every mass set to 25 u, melted the middle of the stack at 5000 K, held it at 3200 K for 4.5 ps, cooled it to 1400 K in 9 ps and then to 100 K, and relaxed it. r²SCAN at 500 eV (PAW, Γ point, dipole correction) then relaxed it for up to 12 steps, towards 0.12 eV/Å. Atoms tagged 0 stayed where the potentials put them, and those tagged 2 moved as one body. The undoped stacks' and crystalline oxides' values were calculated beforehand in the DFT code, with the same PAW files. A threshold shift is the vacuum step of a blank, which is the same stack with a layer of HfO₂, less this stack's.", "check_against_measurements": "This method missed its check: for six elements, differences between mean shifts were 0.32 V off, where 0.25 was allowed and predicting no change gives 0.44. That supports a large change's direction, and not its size. The other quantities are unchecked. No measured shift was compared for Rb. Measured with Ti alone, in other stacks: about +0.25 V for 1 nm of its oxide (Maeng et al., Applied Physics Letters 96, 082905, 2010).", "limits": "There is no silicon channel, gate metal or fixed charge, and the layer was put at the interface by hand. The potentials have no explicit long-range electrostatics. PET-MAD's energies favour large dipoles more than r²SCAN's do, so it probably exaggerates differences between layers. The slab's free faces can set its gap. The melt's height is fixed by an assumed volume for each oxide, which the added thickness mostly repeats.", "note": "This is one small glass. Its step scatters from glass to glass by 0.6 to 1.2 V, depending on the layer, so only the mean of many is a prediction. A state's shares are as the DFT code divides it among the atoms, and another division would give other shares.", "zero_of_the_shifts": "The blank only adds HfO₂ to HfO₂, which should shift nothing, yet its vacuum step lies 0.26 ± 0.05 V from that of the stack with no layer, for an unknown cause. So the zero of these shifts is unsure by about that much, and those from the blank were mostly more negative than the measured ones.", "threshold_shift_of_all_cells_V": {"mean": -1.564, "standard_error": 0.106, "cells": 126, "mean_from_the_stack_with_no_layer": -1.302}, "r2SCAN": {"vacuum_step_hafnia_less_silica_eV": 0.438, "slab_gap_eV": 3.507, "highest_filled_state_shares": {"O": 0.95, "Si": 0.0, "Hf": 0.05, "Rb": 0.0, "Ti": 0.0}, "lowest_empty_state_shares": {"O": 0.66, "Si": 0.31, "Hf": 0.0, "Rb": 0.02, "Ti": 0.0}, "threshold_shift_V": -1.9, "largest_force_left_eV_per_angstrom": 0.089, "dopants": {"Rb": {"effective_coordination_number": 7.18, "oxygen_bond_angstrom": 2.975, "share_of_its_oxygens_on_Si": 0.5, "share_of_its_oxygens_on_Hf": 0.56}, "Ti": {"effective_coordination_number": 4.15, "oxygen_bond_angstrom": 1.841, "share_of_its_oxygens_on_Si": 0.33, "share_of_its_oxygens_on_Hf": 0.67}}, "Si_O_Si_bridges": 45, "oxygens_on_one_Si": 6, "O_O_bonds": 0}, "structure_from_the_learned_potentials": {"cell_angstrom": [10.5, 10.5, 29.0], "elements": "O Si O O O O O O O O O O O Si Si Si O O Si Si O O O O Si Si O Si Si O Si O Si O O O O Si O Si Si O O O Si O O O O O Si O O O O O O O Si O Si O Si O O Si Si Si Si O O O Hf O O Hf Hf O O O O O O O O O O O O Hf O O O Hf O Hf O O O O O O Hf O Hf O O Hf Hf Hf O O Hf O O O Hf Hf O O O O Hf O Hf Hf O Hf O Hf O Hf O O Hf Hf O O O Hf O O O Hf O Rb O O Ti Ti O Rb Rb Rb Rb O Rb O O", "tags": "011001110001000011001101111100011001001110000010100101100001111000110011111211222221112122211112112122211122112122221122112121221122211222111212111111111111111", "positions_angstrom": [[9.02, 7.674, 5.99], [7.773, 7.913, 12.215], [2.885, 7.304, 10.76], [6.569, 7.898, 8.6], [5.704, 0.952, 7.641], [0.475, 8.61, 11.882], [5.224, 5.727, 14.863], [2.566, 1.93, 9.472], [7.184, 9.766, 6.052], [5.627, 4.313, 5.424], [6.888, 3.154, 7.308], [1.365, 3.49, 11.394], [9.786, 10.264, 5.949], [10.114, 6.482, 6.328], [3.222, 9.884, 6.27], [6.782, 3.162, 5.68], [9.186, 3.851, 11.989], [0.918, 7.085, 14.13], [4.653, 4.762, 6.689], [9.652, 3.538, 5.964], [4.98, 6.27, 9.869], [2.916, 9.387, 12.396], [3.261, 10.345, 7.822], [5.876, 2.673, 9.697], [5.44, 7.05, 13.995], [3.28, 6.315, 9.535], [1.724, 10.088, 10.186], [0.178, 7.259, 12.765], [9.175, 4.836, 8.586], [6.327, 1.685, 5.19], [5.993, 0.391, 6.117], [7.096, 10.138, 9.958], [1.484, 9.863, 11.797], [0.166, 2.249, 5.823], [3.303, 5.57, 6.265], [0.38, 5.945, 11.799], [5.41, 5.811, 7.655], [2.508, 6.942, 6.682], [5.458, 0.91, 11.61], [5.537, 2.529, 11.316], [7.718, 8.787, 9.292], [2.224, 7.022, 8.274], [3.272, 8.268, 6.189], [9.987, 6.098, 7.92], [8.67, 9.215, 6.48], [1.891, 0.118, 5.648], [8.143, 7.846, 10.597], [4.352, 3.371, 7.526], [4.106, 7.2, 13.058], [10.084, 5.055, 5.517], [0.534, 0.724, 6.352], [10.082, 4.367, 9.792], [1.067, 7.062, 5.97], [0.968, 0.616, 12.653], [6.619, 3.133, 12.302], [8.748, 9.251, 8.102], [8.274, 3.358, 5.108], [9.363, 3.619, 7.547], [5.638, 2.512, 8.114], [3.984, 3.105, 11.414], [6.18, 10.026, 11.328], [6.64, 6.957, 12.868], [0.005, 4.452, 11.348], [4.597, 10.316, 5.55], [0.81, 0.624, 7.981], [6.348, 6.304, 8.855], [2.69, 3.281, 10.418], [3.789, 8.156, 11.804], [2.168, 0.381, 8.871], [7.698, 5.417, 8.85], [9.067, 7.494, 13.061], [2.817, 4.742, 9.644], [10.484, 7.285, 18.92], [1.913, 2.011, 15.65], [7.478, 3.824, 15.037], [2.07, 0.691, 23.459], [2.341, 9.26, 18.82], [8.844, 6.017, 19.09], [3.819, 7.09, 23.891], [3.819, 9.897, 23.832], [7.318, 9.899, 23.839], [7.321, 1.84, 23.89], [3.82, 4.648, 23.837], [7.414, 0.656, 19.579], [7.286, 3.36, 20.304], [7.286, 4.067, 17.985], [9.06, 4.694, 21.883], [1.09, 8.202, 17.632], [9.068, 7.416, 22.075], [9.069, 0.694, 23.462], [5.568, 9.942, 21.878], [4.69, 0.505, 16.123], [8.908, 8.536, 18.321], [5.674, 10.158, 19.761], [2.271, 0.484, 17.939], [2.07, 5.942, 23.464], [2.15, 3.058, 18.093], [6.178, 9.109, 17.921], [9.059, 9.943, 21.877], [8.756, 1.462, 13.593], [7.318, 4.65, 23.845], [5.569, 4.694, 21.882], [5.571, 0.693, 23.463], [7.206, 8.614, 20.262], [3.717, 1.907, 17.3], [0.443, 8.695, 20.193], [3.819, 1.838, 23.889], [0.32, 3.279, 22.363], [0.319, 1.69, 14.331], [1.978, 4.186, 19.732], [2.067, 4.69, 21.881], [0.23, 3.417, 20.252], [3.822, 8.528, 22.36], [2.07, 2.164, 22.072], [5.57, 7.415, 22.078], [2.067, 9.939, 21.876], [8.97, 10.019, 19.766], [5.658, 4.106, 19.385], [0.317, 9.898, 23.829], [0.32, 7.09, 23.889], [1.376, 5.882, 19.07], [4.782, 1.189, 18.825], [0.32, 8.527, 22.359], [10.165, 3.493, 14.272], [7.32, 3.284, 22.366], [7.179, 7.296, 18.578], [7.321, 7.092, 23.892], [3.82, 3.279, 22.363], [5.748, 6.021, 19.149], [6.38, 4.817, 16.298], [0.321, 1.839, 23.888], [9.068, 5.944, 23.466], [5.572, 2.166, 22.077], [9.812, 3.269, 17.739], [8.926, 4.024, 19.352], [5.571, 5.943, 23.467], [9.07, 2.167, 22.075], [0.318, 4.648, 23.834], [3.91, 8.989, 20.062], [0.581, 1.755, 17.462], [4.874, 3.648, 17.303], [2.07, 7.413, 22.074], [3.858, 3.617, 20.196], [7.319, 8.533, 22.363], [7.242, 6.578, 16.706], [8.645, 8.958, 15.466], [10.244, 0.678, 18.904], [3.596, 8.656, 17.291], [8.29, 3.144, 13.479], [5.017, 9.267, 16.489], [5.57, 8.379, 14.932], [9.383, 1.436, 10.337], [2.685, 4.766, 13.918], [1.99, 9.304, 15.169], [10.056, 5.467, 15.988], [10.121, 0.79, 15.951], [7.51, 1.516, 16.853], [5.092, 8.844, 11.123], [7.249, 9.459, 12.44]]}, "structure_after_r2SCAN": {"cell_angstrom": [10.5, 10.5, 29.0], "elements": "O Si O O O O O O O O O O O Si Si Si O O Si Si O O O O Si Si O Si Si O Si O Si O O O O Si O Si Si O O O Si O O O O O Si O O O O O O O Si O Si O Si O O Si Si Si Si O O O Hf O O Hf Hf O O O O O O O O O O O O Hf O O O Hf O Hf O O O O O O Hf O Hf O O Hf Hf Hf O O Hf O O O Hf Hf O O O O Hf O Hf Hf O Hf O Hf O Hf O O Hf Hf O O O Hf O O O Hf O Rb O O Ti Ti O Rb Rb Rb Rb O Rb O O", "tags": "011001110001000011001101111100011001001110000010100101100001111000110011111211222221112122211112112122211122112122221122112121221122211222111212111111111111111", "positions_angstrom": [[9.02, 7.674, 5.99], [7.794, 7.882, 12.177], [2.89, 7.226, 10.788], [6.569, 7.898, 8.6], [5.704, 0.952, 7.641], [0.511, 8.435, 11.733], [5.381, 5.73, 14.884], [2.576, 1.91, 9.447], [7.184, 9.766, 6.052], [5.627, 4.313, 5.424], [6.888, 3.154, 7.308], [1.338, 3.401, 11.35], [9.786, 10.264, 5.949], [10.114, 6.482, 6.328], [3.222, 9.884, 6.27], [6.782, 3.162, 5.68], [9.095, 3.621, 11.757], [0.96, 7.153, 14.115], [4.653, 4.762, 6.689], [9.652, 3.538, 5.964], [4.98, 6.246, 9.861], [2.902, 9.32, 12.359], [3.261, 10.345, 7.822], [5.861, 2.653, 9.693], [5.541, 7.016, 13.953], [3.279, 6.28, 9.538], [1.737, 10.019, 10.132], [0.189, 7.192, 12.756], [9.175, 4.836, 8.586], [6.327, 1.685, 5.19], [5.993, 0.391, 6.117], [7.068, 10.122, 9.939], [1.466, 9.729, 11.724], [0.166, 2.249, 5.823], [3.303, 5.57, 6.265], [0.306, 5.779, 11.936], [5.41, 5.811, 7.655], [2.508, 6.942, 6.682], [5.425, 0.867, 11.583], [5.504, 2.488, 11.309], [7.718, 8.783, 9.288], [2.224, 7.022, 8.274], [3.272, 8.268, 6.189], [9.987, 6.098, 7.92], [8.67, 9.215, 6.48], [1.891, 0.118, 5.648], [8.188, 7.845, 10.561], [4.352, 3.371, 7.526], [4.154, 7.158, 13.079], [10.084, 5.055, 5.517], [0.534, 0.724, 6.352], [10.15, 4.438, 9.757], [1.067, 7.062, 5.97], [0.869, 0.468, 12.532], [6.554, 3.099, 12.307], [8.748, 9.251, 8.102], [8.274, 3.358, 5.108], [9.363, 3.619, 7.547], [5.638, 2.512, 8.114], [3.958, 3.068, 11.397], [6.16, 9.986, 11.315], [6.667, 6.878, 12.75], [-0.043, 4.332, 11.344], [4.597, 10.316, 5.55], [0.81, 0.624, 7.981], [6.348, 6.304, 8.855], [2.673, 3.253, 10.404], [3.803, 8.088, 11.816], [2.168, 0.381, 8.871], [7.698, 5.417, 8.85], [9.086, 7.482, 13.026], [2.814, 4.709, 9.623], [11.075, 7.214, 18.676], [1.874, 2.12, 15.291], [7.603, 3.805, 14.949], [2.626, 0.544, 23.268], [2.728, 9.416, 18.811], [9.416, 5.97, 18.889], [4.375, 6.942, 23.699], [4.375, 9.75, 23.64], [7.874, 9.751, 23.648], [7.877, 1.693, 23.698], [4.376, 4.5, 23.645], [8.002, 0.506, 19.347], [7.836, 3.247, 20.115], [7.78, 4.181, 17.868], [9.616, 4.547, 21.692], [1.693, 8.274, 17.535], [9.624, 7.268, 21.884], [9.625, 0.546, 23.27], [6.124, 9.795, 21.686], [5.216, 0.622, 16.12], [9.478, 8.464, 18.109], [6.24, 9.964, 19.614], [2.828, 0.501, 17.625], [2.626, 5.794, 23.272], [2.628, 3.0, 17.863], [6.711, 9.02, 17.747], [9.615, 9.795, 21.686], [8.685, 1.358, 13.627], [7.874, 4.502, 23.653], [6.125, 4.546, 21.691], [6.127, 0.545, 23.272], [7.789, 8.488, 20.079], [4.352, 1.87, 17.472], [0.976, 8.522, 20.048], [4.375, 1.69, 23.698], [0.876, 3.131, 22.172], [0.304, 1.598, 14.185], [2.499, 4.102, 19.527], [2.623, 4.542, 21.69], [0.775, 3.327, 20.064], [4.378, 8.38, 22.169], [2.626, 2.016, 21.88], [6.126, 7.267, 21.886], [2.623, 9.791, 21.685], [9.565, 9.916, 19.575], [6.2, 4.171, 19.358], [0.873, 9.75, 23.638], [0.876, 6.942, 23.698], [1.898, 5.753, 18.778], [5.315, 1.091, 18.932], [0.876, 8.379, 22.168], [10.138, 3.423, 13.998], [7.876, 3.136, 22.175], [7.753, 7.22, 18.384], [7.877, 6.944, 23.7], [4.376, 3.131, 22.172], [6.249, 6.077, 19.03], [6.676, 4.869, 16.259], [0.877, 1.691, 23.697], [9.624, 5.797, 23.275], [6.128, 2.018, 21.886], [10.236, 3.071, 17.637], [9.454, 3.981, 19.215], [6.127, 5.796, 23.276], [9.626, 2.019, 21.884], [0.874, 4.501, 23.643], [4.402, 8.942, 19.897], [1.072, 1.654, 17.218], [5.354, 3.678, 17.357], [2.626, 7.265, 21.882], [4.386, 3.501, 19.99], [7.875, 8.385, 22.172], [7.668, 6.59, 16.487], [8.87, 8.956, 15.355], [11.07, 0.403, 18.798], [4.088, 8.786, 17.259], [8.285, 3.047, 13.388], [5.458, 9.323, 16.404], [5.757, 8.385, 14.792], [9.405, 1.314, 10.238], [2.83, 4.592, 14.01], [2.366, 9.268, 15.125], [10.23, 5.285, 15.831], [10.365, 0.654, 15.874], [7.903, 1.568, 16.752], [5.078, 8.799, 11.102], [7.247, 9.419, 12.402]]}, "run_times": ["melt and quench of 2 cells with the learned potential PET-MAD, 64 runs (159 atoms): 2,963 to 5,869 s each on 4 vCPUs (AMD EPYC, Intel Xeon).", "r²SCAN relaxation, 126 runs (159 atoms): 98 to 1,283 s each on 16 vCPUs (AMD EPYC, Intel Xeon).", "HSE06 single point, 4 runs (159 atoms): 597 to 708 s each on 16 vCPUs (AMD EPYC)."]}